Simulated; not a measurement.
{"material": "amorphous Hf₀.₈Y₀.₂O₁.₁₆N₀.₅ on monolayer WSe₂", "family": "amorphous insulators on monolayer channels", "design": {"channel": "WSe2", "host": "Hf", "guest": "Y", "share": 0.2, "nitrogen": 0.3}, "what": "one periodic stack of amorphous Hf₀.₈Y₀.₂O₁.₁₆N₀.₅ and monolayer WSe₂, with two interfaces", "formula": "Hf36W12Y9H8N23O55Se24", "method": "A stack is periodic, with one perfect trigonal prismatic sheet of 12 formula units between the two faces of a film of the insulator. The film was melted and quenched alone by the learned potential PET-MAD, with every mass set to 25 u, and four hydrogens on each face, which extra anions balance (two H₂O in an oxide). Restraints kept it within 21 Å, the anions apart, and each hydrogen on an anion near its face. That potential, with D3's dispersion, laid the sheet on the film and set the stack's height. Then r²SCAN+rVV10 relaxed its atoms for up to about eight steps at Γ, and r²SCAN at one other k-point lined up the sheet and the film's middle by the potentials at their atoms. The insulator's edges are medians over 6 cells of the glass alone, which PET-MAD quenched and r²SCAN relaxed. They are from PBE0 with 1/ε∞ of exact exchange, in one snapshot of PET-MAD's zero-point and 300 K vibrations. The sheet is cut from the 2H crystal, as r²SCAN+rVV10 relaxes that. Its edges are the free sheet's in HSE06, each moved as spin–orbit coupling moves r²SCAN's. The code is our DFT code, but for the crystal, the spin–orbit shifts and the glass's ε∞, which are VASP's.", "check_against_measurements": {"summary": "This method failed its check, against 20 barriers for holes by photoemission on MoS₂ and WS₂ of one or more layers. A change of insulator was 1.31 eV off (root mean square), where 0.5 was allowed and predicting no change gives 1.28. The values were 1.0 eV off, and the worst, one each of TiO₂ and ZnO, 2.5 eV. Three changes of channel on silica were 0.95 eV off, against 0.57. Six conduction edges by internal photoemission were from 0.4 eV too low to 1.4 eV too high. These figures are from before hydrogen was tethered to the anions in the melt. The channel's gap, which the barrier for electrons subtracts, is unchecked, as are the density, the permittivity and the bonds.", "properties": {}}, "caveats": ["The barriers rest on the dipoles of the film's faces, which the potential and the assumed amount of hydrogen set, and the standard errors leave that out. The potential feels no long-range field, and nothing keeps a film unpolarised. So a stack's barriers are for the film's middle, between faces whose own can differ by 2 eV. An insulator that is grown on a sheet may meet it quite differently, and its screening of the sheet's gap isn't included.", "A stack has a gap if r²SCAN gives it over 0.3 eV at its one k-point. The others are averaged in, and the mean is unsound if they are the majority.", "By our own rule, a cell is partly crystallised if its cations' strongest Bragg peak is over half a perfect crystal's. Glassy ones have 0.15 to 0.4 of it, and some lie between.", "The hybrid's gaps of these glasses can miss those of real films by about 2 eV either way. Silica's is 9.9 eV against a measured 8.9 (Afanas'ev and Stesmans, 2000).", "The quick quench leaves defects in some films, such as molecules of water, or silicon with under four anions."], "this_stack": {"electron_barrier_ev": 1.606, "hole_barrier_ev": 0.901, "r2scan_gap_at_one_k_point_ev": 2.096}, "mean_of_all_stacks": {"electron_barrier_ev": 1.687, "hole_barrier_ev": 0.821, "percent_with_a_gap": 100.0}, "partly_crystallised": false, "strongest_bragg_peak_of_the_cations": 0.273, "closest_pair_across_without_hydrogen": {"atoms": "Se–O", "angstrom": 2.99}, "hydrogens_on_no_anion": 0, "oxygens_with_two_or_more_hydrogens": 0, "quench_ps": 14.4, "structure_from_learned_potential": {"lattice_angstrom": [[11.424, 0.0, 0.0], [-5.712, 9.894, 0.0], [0.0, 0.0, 26.173]], "sites_fractional": [["W", 0.1788, 0.6953, 0.0669], ["Se", 0.8462, 0.3642, 0.006], ["Se", 0.8451, 0.362, 0.1313], ["W", 0.3455, 0.0285, 0.0666], ["Se", 0.0118, 0.6944, 0.0034], ["Se", 0.0141, 0.6969, 0.131], ["W", 0.1784, 0.1949, 0.0667], ["Se", 0.8467, 0.8626, 0.0029], ["Se", 0.847, 0.8628, 0.1298], ["W", 0.3441, 0.5275, 0.0664], ["Se", 0.012, 0.1964, 0.0035], ["Se", 0.0121, 0.1944, 0.1307], ["W", 0.5125, 0.8645, 0.0658], ["Se", 0.1776, 0.5275, 0.0036], ["Se", 0.1801, 0.5294, 0.1309], ["W", 0.5116, 0.3615, 0.0669], ["Se", 0.1788, 0.0284, 0.0029], ["Se", 0.1794, 0.0288, 0.1302], ["W", 0.6803, 0.6961, 0.0662], ["Se", 0.3453, 0.3615, 0.0031], ["Se", 0.3448, 0.3618, 0.1301], ["W", 0.8455, 0.0292, 0.0666], ["Se", 0.5121, 0.6951, 0.003], ["Se", 0.512, 0.6976, 0.1279], ["W", 0.6779, 0.1947, 0.0676], ["Se", 0.3444, 0.8616, 0.0026], ["Se", 0.3462, 0.8625, 0.1301], ["W", 0.8464, 0.5308, 0.0681], ["Se", 0.5129, 0.1956, 0.0033], ["Se", 0.5108, 0.195, 0.1306], ["W", 0.0132, 0.8618, 0.0667], ["Se", 0.6797, 0.5282, 0.0036], ["Se", 0.6775, 0.5293, 0.1304], ["W", 0.013, 0.3622, 0.0679], ["Se", 0.68, 0.0309, 0.0027], ["Se", 0.6784, 0.0279, 0.1304], ["N", 0.0538, 0.0303, 0.5543], ["N", 0.8308, 0.0915, 0.6378], ["Y", 0.9989, 0.4252, 0.8337], ["Hf", 0.9183, 0.934, 0.4961], ["N", 0.1216, 0.4328, 0.7584], ["N", 0.7824, 0.1633, 0.3986], ["O", 0.2186, 0.9452, 0.4887], ["O", 0.0286, 0.6263, 0.6899], ["Y", 0.9412, 0.4129, 0.3903], ["O", 0.517, 0.6201, 0.5391], ["N", 0.7363, 0.8502, 0.4362], ["O", 0.8963, 0.8862, 0.6441], ["Hf", 0.2158, 0.1094, 0.7138], ["O", 0.0422, 0.5342, 0.5859], ["N", 0.0831, 0.1752, 0.7009], ["Y", 0.6709, 0.1334, 0.8305], ["Hf", 0.474, 0.4301, 0.3795], ["O", 0.7706, 0.7974, 0.5415], ["Y", 0.5926, 0.8188, 0.5098], ["O", 0.9269, 0.7777, 0.4597], ["O", 0.8198, 0.6615, 0.7067], ["Hf", 0.7037, 0.9597, 0.3823], ["Hf", 0.8943, 0.5001, 0.5334], ["Hf", 0.2361, 0.0497, 0.5613], ["O", 0.9287, 0.4739, 0.3044], ["N", 0.3564, 0.7503, 0.5058], ["Hf", 0.4135, 0.9494, 0.4786], ["Hf", 0.8961, 0.8828, 0.2835], ["O", 0.5629, 0.8583, 0.3256], ["O", 0.0915, 0.0382, 0.2921], ["Hf", 0.7586, 0.6949, 0.411], ["O", 0.6176, 0.0373, 0.5027], ["Y", 0.0549, 0.1413, 0.3661], ["O", 0.5128, 0.4903, 0.7757], ["Hf", 0.5171, 0.6654, 0.2948], ["O", 0.8852, 0.7774, 0.3449], ["O", 0.1537, 0.5641, 0.8778], ["Hf", 0.8216, 0.2091, 0.4763], ["Hf", 0.2746, 0.1194, 0.4434], ["N", 0.63, 0.4004, 0.701], ["Hf", 0.2264, 0.9972, 0.3258], ["O", 0.6492, 0.2408, 0.7684], ["O", 0.3345, 0.6581, 0.3142], ["O", 0.5632, 0.1945, 0.6256], ["O", 0.9392, 0.6147, 0.3886], ["Hf", 0.2024, 0.5426, 0.4744], ["O", 0.1311, 0.9114, 0.6999], ["O", 0.5606, 0.9912, 0.6884], ["Hf", 0.7149, 0.8815, 0.6479], ["O", 0.3089, 0.8077, 0.7246], ["N", 0.3336, 0.4744, 0.4263], ["N", 0.2968, 0.2314, 0.5082], ["O", 0.6435, 0.7966, 0.717], ["O", 0.3781, 0.6258, 0.7342], ["O", 0.3819, 0.9666, 0.5643], ["Hf", 0.4948, 0.8351, 0.7433], ["O", 0.6083, 0.3603, 0.3784], ["Hf", 0.2206, 0.736, 0.5629], ["N", 0.2524, 0.4512, 0.5317], ["Hf", 0.464, 0.3065, 0.6418], ["Hf", 0.0113, 0.0927, 0.6281], ["Y", 0.6454, 0.084, 0.5838], ["N", 0.5958, 0.5233, 0.448], ["Hf", 0.195, 0.6042, 0.7049], ["N", 0.1769, 0.804, 0.3159], ["O", 0.4849, 0.4187, 0.5813], ["O", 0.6166, 0.6276, 0.3509], ["Y", 0.3636, 0.5381, 0.6109], ["O", 0.3064, 0.2197, 0.3741], ["Hf", 0.9705, 0.3526, 0.6181], ["O", 0.8688, 0.1968, 0.7925], ["N", 0.7027, 0.8269, 0.2487], ["Hf", 0.6252, 0.3619, 0.4641], ["N", 0.8083, 0.3857, 0.4615], ["O", 0.1428, 0.9615, 0.3926], ["O", 0.8287, 0.297, 0.5583], ["Hf", 0.3708, 0.8355, 0.3492], ["Hf", 0.6827, 0.6085, 0.57], ["O", 0.5519, 0.9268, 0.8072], ["Hf", 0.1041, 0.2393, 0.5126], ["N", 0.8263, 0.2704, 0.8909], ["O", 0.0621, 0.26, 0.5863], ["Hf", 0.9806, 0.7649, 0.6544], ["O", 0.9277, 0.7442, 0.2514], ["Y", 0.3366, 0.9433, 0.6605], ["N", 0.029, 0.3443, 0.467], ["O", 0.4928, 0.5629, 0.232], ["O", 0.1592, 0.581, 0.3991], ["Hf", 0.2445, 0.4893, 0.3595], ["O", 0.5209, 0.2293, 0.8456], ["O", 0.4212, 0.1412, 0.7145], ["Hf", 0.8449, 0.4975, 0.7238], ["Hf", 0.4086, 0.4444, 0.4993], ["O", 0.6941, 0.4548, 0.5333], ["O", 0.8688, 0.6341, 0.5927], ["N", 0.4743, 0.1562, 0.4507], ["Hf", 0.0867, 0.7561, 0.4355], ["N", 0.8558, 0.33, 0.6864], ["O", 0.5953, 0.8743, 0.5917], ["O", 0.6233, 0.6588, 0.6353], ["O", 0.2846, 0.8438, 0.4157], ["O", 0.421, 0.0295, 0.3257], ["O", 0.8748, 0.0841, 0.5105], ["N", 0.2719, 0.1356, 0.633], ["O", 0.0686, 0.3302, 0.3465], ["O", 0.8578, 0.0008, 0.3335], ["O", 0.0683, 0.1013, 0.4484], ["O", 0.2981, 0.7075, 0.6286], ["O", 0.8881, 0.5013, 0.7936], ["Hf", 0.6442, 0.2005, 0.6955], ["N", 0.076, 0.6377, 0.4961], ["Hf", 0.6093, 0.5799, 0.7089], ["O", 0.5212, 0.9433, 0.4086], ["Hf", 0.495, 0.2972, 0.7743], ["O", 0.1555, 0.452, 0.6553], ["Hf", 0.9787, 0.6739, 0.3119], ["Hf", 0.3039, 0.4127, 0.7473], ["O", 0.1455, 0.8452, 0.6018], ["N", 0.2957, 0.2395, 0.7759], ["N", 0.403, 0.4281, 0.6802], ["O", 0.3811, 0.4611, 0.3197], ["Hf", 0.97, 0.2569, 0.7295], ["Y", 0.5829, 0.1603, 0.3776], ["H", 0.9457, 0.4308, 0.2762], ["H", 0.6867, 0.907, 0.2481], ["H", 0.6982, 0.796, 0.2118], ["H", 0.5414, 0.5924, 0.2004], ["H", 0.8664, 0.2297, 0.9152], ["H", 0.2255, 0.6335, 0.8973], ["H", 0.793, 0.3183, 0.9146], ["H", 0.4589, 0.2162, 0.8728]]}, "structure_after_r2scan": {"lattice_angstrom": [[11.424, 0.0, 0.0], [-5.712, 9.894, 0.0], [0.0, 0.0, 26.173]], "sites_fractional": [["W", 0.2072, 0.7446, 0.0681], ["Se", 0.8748, 0.414, 0.0053], ["Se", 0.8745, 0.4122, 0.1324], ["W", 0.3739, 0.0786, 0.0678], ["Se", 0.0405, 0.7444, 0.0043], ["Se", 0.0421, 0.7458, 0.1324], ["W", 0.2066, 0.2442, 0.0673], ["Se", 0.8741, 0.9117, 0.0045], ["Se", 0.8757, 0.9127, 0.1317], ["W", 0.3729, 0.5773, 0.0678], ["Se", 0.0398, 0.2456, 0.004], ["Se", 0.0411, 0.245, 0.1317], ["W", 0.5405, 0.9125, 0.0678], ["Se", 0.207, 0.5782, 0.0042], ["Se", 0.2079, 0.5785, 0.1323], ["W", 0.5399, 0.4118, 0.0679], ["Se", 0.2072, 0.0776, 0.0037], ["Se", 0.2076, 0.0788, 0.1317], ["W", 0.7072, 0.7455, 0.0682], ["Se", 0.3737, 0.4115, 0.0036], ["Se", 0.3713, 0.4092, 0.1312], ["W", 0.8738, 0.0787, 0.0681], ["Se", 0.5404, 0.745, 0.0042], ["Se", 0.5384, 0.7455, 0.1309], ["W", 0.7075, 0.2454, 0.0684], ["Se", 0.3734, 0.9115, 0.004], ["Se", 0.3738, 0.9122, 0.1318], ["W", 0.8745, 0.5798, 0.0688], ["Se", 0.5413, 0.2456, 0.0042], ["Se", 0.5402, 0.2453, 0.1318], ["W", 0.0415, 0.9114, 0.068], ["Se", 0.7078, 0.5791, 0.0046], ["Se", 0.7066, 0.5784, 0.1321], ["W", 0.0413, 0.4124, 0.0683], ["Se", 0.707, 0.0786, 0.0045], ["Se", 0.707, 0.0782, 0.1321], ["N", 0.05, 0.017, 0.5548], ["N", 0.8479, 0.0949, 0.6532], ["Y", 0.984, 0.4049, 0.8304], ["Hf", 0.915, 0.9208, 0.4966], ["N", 0.1056, 0.4147, 0.756], ["N", 0.773, 0.1481, 0.398], ["O", 0.2147, 0.9328, 0.4888], ["O", 0.0203, 0.6145, 0.6888], ["Y", 0.9307, 0.3948, 0.3892], ["O", 0.5107, 0.6087, 0.5394], ["N", 0.7276, 0.837, 0.4358], ["O", 0.8959, 0.8817, 0.6438], ["Hf", 0.2123, 0.0915, 0.7174], ["O", 0.0333, 0.5194, 0.5842], ["N", 0.0996, 0.1818, 0.7041], ["Y", 0.6566, 0.1144, 0.8304], ["Hf", 0.4661, 0.417, 0.3775], ["O", 0.7662, 0.7799, 0.5395], ["Y", 0.5919, 0.8095, 0.5109], ["O", 0.92, 0.7653, 0.4575], ["O", 0.81, 0.6509, 0.7051], ["Hf", 0.6935, 0.9443, 0.3816], ["Hf", 0.8841, 0.4852, 0.532], ["Hf", 0.234, 0.0409, 0.561], ["O", 0.9192, 0.4556, 0.3033], ["N", 0.3481, 0.7368, 0.5071], ["Hf", 0.4042, 0.9315, 0.4772], ["Hf", 0.8906, 0.8696, 0.2831], ["O", 0.553, 0.8433, 0.3248], ["O", 0.0842, 0.0253, 0.2922], ["Hf", 0.7492, 0.681, 0.4103], ["O", 0.6094, 0.023, 0.5011], ["Y", 0.0466, 0.1256, 0.3666], ["O", 0.5031, 0.4782, 0.7756], ["Hf", 0.508, 0.6526, 0.2939], ["O", 0.8764, 0.7607, 0.3438], ["O", 0.1384, 0.5257, 0.8799], ["Hf", 0.8128, 0.1916, 0.4759], ["Hf", 0.2667, 0.104, 0.4434], ["N", 0.6197, 0.3877, 0.7022], ["Hf", 0.2172, 0.9823, 0.3256], ["O", 0.6342, 0.2191, 0.7685], ["O", 0.3248, 0.6438, 0.3126], ["O", 0.5552, 0.1891, 0.6253], ["O", 0.9261, 0.5951, 0.3871], ["Hf", 0.195, 0.5274, 0.4727], ["O", 0.123, 0.8948, 0.7001], ["O", 0.5506, 0.976, 0.6868], ["Hf", 0.7199, 0.8849, 0.6523], ["O", 0.2974, 0.7907, 0.7246], ["N", 0.3254, 0.4612, 0.4246], ["N", 0.2935, 0.2198, 0.5079], ["O", 0.638, 0.7871, 0.7188], ["O", 0.3666, 0.6085, 0.733], ["O", 0.383, 0.9619, 0.5645], ["Hf", 0.4831, 0.8182, 0.7426], ["O", 0.6008, 0.3455, 0.3777], ["Hf", 0.2056, 0.717, 0.5622], ["N", 0.2448, 0.4374, 0.5306], ["Hf", 0.4514, 0.2936, 0.6431], ["Hf", 0.0252, 0.0887, 0.6305], ["Y", 0.6203, 0.0712, 0.5812], ["N", 0.5852, 0.5088, 0.4454], ["Hf", 0.1831, 0.5861, 0.7048], ["N", 0.1637, 0.7865, 0.3177], ["O", 0.4795, 0.4069, 0.582], ["O", 0.6088, 0.6146, 0.3489], ["Y", 0.3603, 0.5318, 0.6106], ["O", 0.2991, 0.204, 0.3735], ["Hf", 0.9595, 0.338, 0.6181], ["O", 0.854, 0.1769, 0.7904], ["N", 0.6974, 0.8178, 0.2494], ["Hf", 0.6169, 0.3469, 0.4621], ["N", 0.7988, 0.3681, 0.4615], ["O", 0.1352, 0.9462, 0.3927], ["O", 0.8159, 0.2796, 0.5588], ["Hf", 0.3584, 0.8182, 0.3489], ["Hf", 0.6759, 0.597, 0.5721], ["O", 0.5368, 0.9081, 0.8067], ["Hf", 0.0967, 0.2265, 0.5129], ["N", 0.8116, 0.2548, 0.8904], ["O", 0.0488, 0.2419, 0.5859], ["Hf", 0.9714, 0.7521, 0.6541], ["O", 0.919, 0.7299, 0.2502], ["Y", 0.324, 0.9221, 0.6604], ["N", 0.0209, 0.3287, 0.4668], ["O", 0.4913, 0.5601, 0.2284], ["O", 0.1495, 0.5649, 0.3973], ["Hf", 0.2347, 0.4739, 0.3577], ["O", 0.5185, 0.2217, 0.8474], ["O", 0.4125, 0.1273, 0.7129], ["Hf", 0.8361, 0.487, 0.7226], ["Hf", 0.4038, 0.4332, 0.4994], ["O", 0.6879, 0.45, 0.5298], ["O", 0.8607, 0.6198, 0.5937], ["N", 0.4667, 0.1412, 0.4495], ["Hf", 0.0748, 0.7381, 0.4323], ["N", 0.8436, 0.3207, 0.6858], ["O", 0.6132, 0.8804, 0.5919], ["O", 0.6154, 0.6527, 0.636], ["O", 0.2746, 0.8248, 0.416], ["O", 0.4091, 0.0114, 0.3248], ["O", 0.868, 0.0682, 0.5105], ["N", 0.2562, 0.1229, 0.6339], ["O", 0.0598, 0.3129, 0.3463], ["O", 0.85, 0.9835, 0.3343], ["O", 0.0644, 0.0893, 0.4487], ["O", 0.2908, 0.6968, 0.6279], ["O", 0.8754, 0.4871, 0.7929], ["Hf", 0.6332, 0.1876, 0.6953], ["N", 0.0658, 0.6226, 0.4943], ["Hf", 0.5972, 0.5695, 0.7094], ["O", 0.5108, 0.9278, 0.4074], ["Hf", 0.4931, 0.2914, 0.7761], ["O", 0.1467, 0.4388, 0.6535], ["Hf", 0.9666, 0.6555, 0.3106], ["Hf", 0.2824, 0.3866, 0.7441], ["O", 0.1404, 0.8332, 0.6012], ["N", 0.2944, 0.2264, 0.7771], ["N", 0.3962, 0.4206, 0.6789], ["O", 0.3727, 0.4478, 0.3176], ["Hf", 0.952, 0.2311, 0.7263], ["Y", 0.5723, 0.1436, 0.3758], ["H", 0.938, 0.4123, 0.2756], ["H", 0.6802, 0.897, 0.2519], ["H", 0.6872, 0.7911, 0.212], ["H", 0.563, 0.5809, 0.2045], ["H", 0.8604, 0.2237, 0.9146], ["H", 0.2252, 0.6003, 0.8882], ["H", 0.7816, 0.3075, 0.913], ["H", 0.461, 0.2136, 0.8756]]}, "definitions": "The barrier for holes is the channel's valence edge less the insulator's, and that for electrons is the insulator's conduction edge less the channel's. By our own rule, the glass's valence edge passes over one filled level for every 20 anions, which in oxides usually puts it 0.2 to 0.7 eV under the highest, and with nitrogen can put it further. Its conduction edge passes over up to as many empty levels that are spread over fewer than ten atoms.", "run_times": ["r²SCAN and HSE06 on the channel in our DFT code, 2 runs (3 to 12 atoms): 24 to 45 s each on 16 vCPUs (AMD EPYC, Intel Xeon).", "melt, quench and vibrations of the glass with PET-MAD, 6 runs (106 atoms): 1,800 to 2,693 s each on 4 vCPUs (AMD EPYC).", "r²SCAN relaxation of the glass in our DFT code, 6 runs (106 atoms): 135 to 585 s each on 16 vCPUs (AMD EPYC).", "levels of the glass in our DFT code, once with HSE06 and twice with dielectric-dependent PBE0, 6 runs (106 atoms): 565 to 1,145 s each on 16 vCPUs (AMD EPYC).", "melt and quench of the film with PET-MAD, 16 runs (131 atoms): 1,920 to 2,799 s each on 4 vCPUs (AMD EPYC).", "relaxation of the sheet on the film with PET-MAD and D3, 16 runs (167 atoms): 515 to 703 s each on 4 vCPUs (AMD EPYC).", "r²SCAN+rVV10 relaxation of the stack in our DFT code, 16 runs (167 atoms): 125 to 230 s each on 16 vCPUs (AMD EPYC)."]}